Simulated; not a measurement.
{"material": "amorphous Al₄₂Si₂₇B₁₈P₁₃ oxide", "family": "silicate glasses and oxynitrides", "design": {"base": "Al", "second": "P", "second_percent": 13, "third": "Si", "third_percent": 27, "fourth": "B", "fourth_percent": 18, "nitrogen": 0}, "nominal_atomic_percent": {"Al": 15.19, "B": 6.51, "O": 63.83, "P": 4.7, "Si": 9.76}, "method": "One cell of this glass, which learned potentials quenched from the melt and DFT then relaxed. One cell's values scatter about the glass's. Springs kept the hot anions from pairing. So fast a quench leaves more disorder than a real glass has, and the composition may really crystallise or unmix. VASP then calculated the cells in r²SCAN+rVV10 at one k-point, without spin. A cell counts as relaxed if no force is over 0.15 eV/Å. A learned potential proposes how the ions follow a strain or a field, and directions in which it slides are pinned. That can leave one cell's modulus a fifth too high. The moduli are Voigt's averages, an upper bound. Neighbours are counted within 1.32 times the cation's usual distance to its three nearest anions, and their means are over the cations. The mean bond length averages each kind of bond's median. The formation energy is from the elements' crystals and molecules, whose runs had their own cutoff and k-meshes, with no correction. The electrons' responses are plain r²SCAN's. The spectrum is of independent electrons on a finer mesh, with the empty bands raised by HSE06's shift. Tauc's line is fitted where α is 30,000 to 200,000 per cm, and no gap is given where it ends well below the cells' lowest transitions. The index is at 633 nm, from ε∞ in a finite field, with that spectrum's dispersion.", "check_against_measurements": {"summary": "Against measurements on dense films and bulk glasses of oxides and oxynitrides, this method's mean error, and its root-mean-square error in a change, were: density 1% low and 5% (45 cases); Young's modulus 18% low and 21% (29 cases); index 1% high and 3% (34 cases); dielectric constant κ 3% low and 37% (76 cases); Tauc gap 13% low and 23% (31 cases, and 1 with no value). Over amorphous materials of all sorts, they were 1% high and 2% for 50 bond lengths, and 1% high and 13% for 53 coordination numbers. No formation energy or thermal conductivity was compared.", "properties": {"density": {"bar": "met", "least_change_taken_as_resolved": "12%"}, "Young's modulus": {"bar": "missed, with an error in a change of 21% (23% among films), against a bar of 11% and 64% for predicting no change", "least_change_taken_as_resolved": "26%"}, "refractive index": {"bar": "missed, with an error in a change of 4.1% among films, against a bar of 3.5% and 19% for predicting no change", "least_change_taken_as_resolved": "7%"}, "dielectric constant κ": {"bar": "missed, with an error in a change of 37% (45% among films), against a bar of 15% and 90% for predicting no change", "least_change_taken_as_resolved": "57%"}, "Tauc gap": {"bar": "missed, with an error in a change of 23%, against a bar of 9% and 39% for predicting no change", "least_change_taken_as_resolved": "26%"}, "mean bond length": {"bar": "missed, with an error in a change of 2.7% among films, against a bar of 2% and 22% for predicting no change", "least_change_taken_as_resolved": "4%"}, "mean coordination number": {"bar": "missed, with an error in a change of 13% (15% among films), against a bar of 10% and 69% for predicting no change", "least_change_taken_as_resolved": "17%"}}}, "atoms_in_the_cell": {"Al": 15, "B": 6, "O": 62, "P": 5, "Si": 9}, "density_g_per_cm3": 2.395, "youngs_modulus_gpa": 70.083, "mean_coordination": 3.914, "mean_bond_length_angstrom": 1.637, "formation_energy_ev_per_atom": -2.872, "bulk_modulus_gpa": 41.342, "shear_modulus_gpa": 28.782, "failures": [], "structure_from_the_learned_potential": {"cubic_cell_side_angstrom": 10.904, "positions_angstrom": {"Al": [[3.46, 0.263, 0.549], [3.195, 0.703, 3.835], [6.121, 4.904, 3.394], [0.214, 3.437, 8.999], [6.462, 10.409, 2.389], [1.796, 2.13, 1.692], [9.779, 6.278, 1.795], [7.0, 3.162, 0.938], [10.386, 7.894, 4.839], [0.663, 0.57, 10.059], [7.731, 8.588, 9.414], [6.908, 1.838, 6.77], [6.383, 10.22, 7.68], [6.116, 0.299, 10.636], [5.518, 7.699, 6.199]], "B": [[2.379, 9.447, 9.679], [4.45, 1.18, 8.592], [10.671, 0.965, 7.534], [10.788, 8.376, 2.047], [1.289, 1.731, 5.658], [1.252, 7.571, 0.928]], "O": [[4.64, 1.561, 4.09], [0.1, 1.38, 6.301], [8.06, 8.907, 7.699], [8.72, 3.246, 1.297], [2.845, 0.792, 2.137], [7.766, 2.958, 7.811], [10.125, 7.551, 3.075], [10.56, 4.757, 2.019], [9.984, 4.115, 7.808], [6.358, 3.249, 2.68], [7.102, 7.264, 5.524], [7.605, 5.144, 4.369], [6.406, 4.631, 0.171], [1.699, 1.015, 4.625], [7.651, 0.184, 6.63], [0.103, 1.659, 8.709], [7.904, 5.267, 6.878], [3.316, 1.641, 8.044], [1.356, 10.156, 9.164], [9.485, 6.464, 5.42], [6.623, 9.992, 9.445], [10.661, 3.671, 10.66], [1.191, 7.817, 5.164], [5.342, 9.266, 6.775], [3.405, 9.859, 4.04], [4.492, 0.743, 9.883], [10.761, 7.381, 0.812], [5.786, 9.161, 3.541], [7.796, 10.309, 1.129], [1.319, 8.407, 2.019], [2.723, 6.203, 6.596], [3.906, 7.976, 2.43], [0.062, 2.324, 1.849], [10.066, 9.579, 1.826], [7.043, 7.066, 9.739], [4.101, 7.654, 4.873], [7.034, 0.801, 3.322], [5.984, 6.34, 2.394], [3.549, 5.866, 9.105], [1.804, 3.796, 8.57], [9.093, 8.969, 10.441], [3.606, 5.455, 1.758], [5.202, 10.698, 1.182], [4.654, 7.244, 0.113], [5.625, 1.038, 7.804], [8.393, 6.118, 0.861], [4.055, 4.02, 7.308], [9.559, 9.286, 5.489], [2.826, 9.665, 0.038], [2.064, 6.959, 0.081], [2.467, 3.378, 2.688], [6.814, 1.807, 10.866], [2.005, 2.808, 6.119], [5.264, 6.333, 7.165], [9.99, 0.325, 0.01], [1.926, 1.449, 0.023], [9.933, 10.752, 7.734], [2.998, 8.39, 9.015], [2.24, 5.751, 3.984], [6.701, 2.587, 5.264], [8.27, 4.891, 9.334], [4.546, 4.62, 4.068]], "P": [[10.2, 3.481, 1.225], [8.484, 4.286, 7.963], [8.029, 6.066, 5.498], [4.32, 8.741, 3.679], [9.236, 10.046, 0.608]], "Si": [[4.627, 6.688, 1.623], [6.148, 2.018, 3.861], [2.426, 6.824, 5.159], [2.762, 3.077, 7.517], [3.207, 4.699, 3.16], [3.364, 7.164, 10.02], [8.903, 9.956, 6.767], [7.431, 5.742, 10.547], [3.914, 5.615, 7.56]]}}, "structure_relaxed_by_dft": {"cubic_cell_side_angstrom": 10.902, "positions_angstrom": {"Al": [[3.452, 0.262, 0.546], [3.196, 0.694, 3.825], [6.122, 4.896, 3.412], [0.213, 3.434, 9.002], [6.462, 10.399, 2.381], [1.787, 2.127, 1.696], [9.776, 6.282, 1.788], [6.99, 3.165, 0.942], [10.384, 7.884, 4.838], [0.649, 0.57, 10.057], [7.725, 8.584, 9.407], [6.891, 1.841, 6.77], [6.39, 10.214, 7.676], [6.104, 0.295, 10.631], [5.527, 7.704, 6.192]], "B": [[2.363, 9.442, 9.685], [4.438, 1.171, 8.589], [10.671, 0.966, 7.528], [10.791, 8.372, 2.045], [1.29, 1.743, 5.649], [1.278, 7.574, 0.948]], "O": [[4.651, 1.535, 4.083], [0.103, 1.377, 6.295], [8.043, 8.923, 7.695], [8.711, 3.238, 1.283], [2.857, 0.802, 2.13], [7.752, 2.966, 7.798], [10.116, 7.55, 3.073], [10.54, 4.753, 2.014], [9.974, 4.109, 7.819], [6.357, 3.247, 2.682], [7.108, 7.262, 5.526], [7.601, 5.133, 4.388], [6.397, 4.642, 0.189], [1.708, 1.032, 4.612], [7.647, 0.196, 6.623], [0.108, 1.658, 8.706], [7.918, 5.28, 6.889], [3.307, 1.646, 8.044], [1.329, 10.141, 9.166], [9.485, 6.461, 5.42], [6.614, 9.987, 9.446], [10.652, 3.671, 10.659], [1.192, 7.821, 5.165], [5.345, 9.275, 6.754], [3.412, 9.852, 4.02], [4.471, 0.708, 9.877], [10.78, 7.374, 0.813], [5.787, 9.151, 3.532], [7.794, 10.3, 1.124], [1.327, 8.412, 2.042], [2.733, 6.202, 6.596], [3.908, 7.965, 2.428], [0.052, 2.323, 1.845], [10.066, 9.573, 1.803], [7.033, 7.065, 9.723], [4.103, 7.657, 4.87], [7.046, 0.795, 3.307], [5.995, 6.34, 2.421], [3.568, 5.867, 9.108], [1.803, 3.807, 8.57], [9.086, 8.966, 10.431], [3.624, 5.444, 1.759], [5.195, 10.683, 1.179], [4.679, 7.244, 0.12], [5.621, 1.037, 7.811], [8.396, 6.136, 0.846], [4.066, 4.021, 7.311], [9.551, 9.278, 5.482], [2.791, 9.664, 0.056], [2.095, 6.967, 0.102], [2.455, 3.382, 2.68], [6.777, 1.813, 10.868], [2.004, 2.82, 6.12], [5.276, 6.34, 7.161], [9.973, 0.325, 10.902], [1.913, 1.442, 0.026], [9.924, 10.754, 7.729], [3.018, 8.397, 9.025], [2.248, 5.758, 3.979], [6.7, 2.586, 5.26], [8.245, 4.877, 9.333], [4.544, 4.61, 4.078]], "P": [[10.188, 3.478, 1.221], [8.477, 4.283, 7.966], [8.031, 6.063, 5.504], [4.322, 8.734, 3.67], [9.229, 10.041, 0.598]], "Si": [[4.645, 6.679, 1.63], [6.157, 2.01, 3.856], [2.43, 6.827, 5.16], [2.762, 3.087, 7.518], [3.209, 4.696, 3.162], [3.386, 7.164, 10.026], [8.897, 9.963, 6.756], [7.422, 5.745, 10.541], [3.927, 5.618, 7.559]]}}, "run_times": ["melt and quench on the learned potential PET-MAD-S 1.6 (with VASP's single points, to correct its pressure), 6 runs (97 to 100 atoms): 5,549 to 6,974 s each on 4 vCPUs (AMD EPYC).", "r²SCAN+rVV10 relaxation in VASP, 6 runs (97 to 100 atoms): 291 to 485 s each on 16 vCPUs (AMD EPYC, Intel Xeon).", "r²SCAN response to a field in VASP, 4 runs (97 to 100 atoms): 605 to 1,773 s each on 16 vCPUs (AMD EPYC, Intel Xeon).", "r²SCAN response to a field in VASP (again, by damped steps, as the Born charges had missed their sum rule), 2 runs (99 to 100 atoms): 1,755 to 1,814 s each on 16 vCPUs (AMD EPYC).", "r²SCAN+rVV10 force constants in VASP, 4 runs (97 to 100 atoms): 404 to 825 s each on 16 vCPUs (AMD EPYC).", "r²SCAN+rVV10 elastic constants in VASP, 6 runs (97 to 100 atoms): 605 to 987 s each on 16 vCPUs (AMD EPYC, Intel Xeon).", "HSE06 levels in VASP, 4 runs (97 to 100 atoms): 120 to 152 s each on 16 vCPUs (AMD EPYC, Intel Xeon).", "r²SCAN optical spectrum in VASP, 4 runs (97 to 100 atoms): 331 to 544 s each on 16 vCPUs (AMD EPYC, Intel Xeon)."]}